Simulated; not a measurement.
{"formula": "K2MgPuS4", "space_group": "P2/m", "property": "magnetic ordering temperature, exchange couplings and magnons", "method": {"name": "r²SCAN fit to collinear orders' energies, with a classical Monte Carlo", "program": "The DFT code and UppASD 6.0.2", "known_error": "Our tests had too few crystals with such spins to give its error."}, "notes": ["These values belong to the calculated collinear order, which may well not be the real one, and another order would have others.", "The couplings are from the energies of collinear orders, with the relaxed crystal held. 16 runs were made, in cells of up to 32 atoms. The k-meshes have 24 to 48 points.", "The Curie–Weiss temperature is much rougher than an ordering temperature, and can have the wrong sign where couplings compete.", "With the same couplings, quantum spins S would have mean-field and Curie–Weiss temperatures (S + 1)/S times as large as these classical ones.", "The remaining notes are on the crystal's structure and ground state.", "A partly filled 5f shell has several states in r²SCAN, and a calculation can end in one that is up to 0.1 eV per atom above the lowest, with another gap and another ranking of the magnetic orders.", "r²SCAN puts the filled 5f levels of plutonium too high and the empty ones too low, so the real gap may be much wider than r²SCAN's.", "r²SCAN can choose the wrong magnetic order, or give one to a crystal that really has none."], "caution": "Some of these results are doubtful; see the notes after them.", "structure": {"cell": {"a": 6.736, "b": 4.037, "c": 7.64, "beta": 107.69}, "sites": [["K", "1a", 0, 0, 0], ["K", "1e", 0.5, 0.5, 0], ["Mg", "1f", 0, 0.5, 0.5], ["Pu", "1g", 0.5, 0, 0.5], ["S", "2m", 0.2327, 0, 0.6953], ["S", "2n", 0.2642, 0.5, 0.3008]], "relaxed_in": "r²SCAN", "starting_structure": "a calculated one from the Alexandria database"}, "values": {"curie_temperature_K": null}, "ground_state": {"method": "r²SCAN", "program": "dft", "energy_above_hull_meV_per_atom": 27, "magnetic_order": "ferromagnetic", "kind_of_order_is_decided_in_this_method": false}, "notes_on_the_results": {"notes": ["Because of the f moments of Pu, none of the figures below is given as a value.", "They are fitted to E = −Σ J e·e over pairs of unit vectors, so a positive J favours parallel spins. There are 5 couplings, out to 8.1 Å, which take in those of longer bonds. Of the couplings, 2 are too small to tell from none, and taken as none. The fit misses the energies by 0.06 meV per spin, where those energies span 1.8 meV per spin. So large a misfit could hide weak couplings that matter, so the results are rough. The spins are Pu 4.0 μB, by the orders' net moments. Spin–orbit coupling is left out, and the functional describes the f moments of Pu badly, so what follows may be far from the truth.", "The chief couplings in meV, each with the first atom's number of such neighbours: Pu–Pu +0.49 (2 at 4.04 Å), +0.35 (2 at 6.74 Å), +0.19 (2 at 8.07 Å).", "All of one atom's couplings add up to: Pu +2.06 meV.", "In the model this order is stable against every small turn, so no spiral, canting or other order lies lower.", "In a classical Monte Carlo (UppASD) it orders at 3.9 K, against 8.0 K in mean field. In one direction its order has next to no stiffness, since its layers or chains are hardly coupled or since couplings cancel, and a lone layer or chain of such spins never quite orders. So the Monte Carlo's figure is only an estimate: the temperature at which the order spreads across the finite sample that was simulated, or across one of its layers. Whether and where the real crystal orders would depend on its anisotropy and on quantum fluctuations, which are left out. The Curie–Weiss temperature is +8.0 K for these classical spins.", "Magnons, by UppASD's linear spin-wave theory without anisotropy: their band is 1.7 meV wide, and some spins twist almost freely, at least in one direction, so no stiffness is given for the long waves.", "The remaining notes are on the crystal's structure and ground state.", "The ground state's moments on plutonium are the spins alone, without the orbital moments that spin–orbit coupling brings. The real moments on plutonium, and their order, may be quite different, or they may vanish.", "The magnetic order is undecided, since the lowest states are too close to rank with confidence."]}, "run_times": {"this_property": ["r²SCAN single point, 16 runs (spin-polarised): from 16 s (16 atoms, 48 k-points) to 56 s (32 atoms, 24 k-points) on 16 vCPUs (Intel Xeon), summing to 8.1 min.", "UppASD, classical Heisenberg Monte Carlo temperature scan with the model's ground state and spin waves (1 spin and 3 couplings per cell, supercells of some thousands of spins): 16 s on 16 vCPUs (Intel Xeon).", "Together these used 2.2 vCPU-hours."]}}